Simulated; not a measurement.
{"reaction": "[CoCl₄(H₂O)₂]⁻ + Cl⁻ ⇌ [CoCl₅(H₂O)]²⁻ + H₂O", "what": "Binding of Cl⁻, to give Co(III) with 5 × chloride, at a net charge of −2", "ligand": {"name": "chloride", "as_a_neutral_molecule": "HCl", "SMILES_without_its_movable_protons,_and_with_its_donors_numbered": "[Cl-:1]"}, "about": "An equilibrium in water at 25 °C and infinite dilution, of the sort that decides what wet etches, cleans and polishes dissolve and keep in solution. A complex here has one central atom, and is given in its lowest form found, with whatever number of bound waters that has. Ions and ligands are crossed to fill series, so many of these species would really precipitate, polymerise or react further, or form too slowly to be seen, and none of that is considered.", "series": ["Binding of Cl⁻, to give M(III) with 5 × chloride, at a net charge of −2", "Binding of L, with a charge of −1, to give Co(III) with 5 × L, at a net charge of −2", "Binding of Cl⁻, to give Co(III) with n × chloride, at a net charge of +3 − n"], "method": {"solvent": "There are two models of the water, both inside a continuum. The fuller one gives each solute 12 explicit outer waters, beyond any that are bound to its centre. The other has no outer waters. The continuum has no hydrogen bonds, and hydrates small or highly charged ions too weakly, so without outer waters a reaction that neutralises charge is often too favourable by many powers of ten.", "structures": "The learned potential OrbMol-v2, with a cheap continuum and corrections from DFT, searched the number of bound waters, the donors, the protons' places, the shape and the conformation. The lowest forms were then relaxed in B3LYP-D4 by PySCF, in C-PCM water with SMD's radii, with def2-SVP on H to F, def2-TZVP on heavier atoms (less the main groups' f functions), and diffuse functions on N, chalcogens and halogens. They were ranked by their free energy in ωB97M-V, the main method, less 8 kJ/mol for each bound water, which is our estimate of its gain from outer waters. The lowest was given outer waters, as were any close second and any likely form with one or two more bound waters, which may last only among outer ones. The lowest of those was then taken, by that method and the potential's vibrations, or by DFT's own where those were in doubt. It's used in every method. The model with no outer waters uses the form from which that cluster was begun, which needn't be its own lowest. Except under its clusters, a species is described below as it is with no outer waters.", "outer_waters": "The learned potential searched about 250 arrangements of the outer waters on that form, and B3LYP-D4 relaxed the whole of the likeliest cluster in which the solute keeps its protons and ligands. Its vibrations are from one-sided differences of DFT's forces, less the potential's estimate of their anharmonic error. A solute X has the chemical potential of X(H₂O)₁₂, less that of (H₂O)₁₂ at a twelfth of the liquid's concentration. One minimum so stands for the liquid's many arrangements. Bound waters may come off as it relaxes, which leaves more than 12 outer ones, and those further ones are subtracted at water's own chemical potential. The solute's conformation isn't searched again among the waters, so it may keep an inner hydrogen bond that they would really open. A free ligand, or an ion with only water's ligands, usually has the mean of two or three independent searches. Any CCSD(T) value with outer waters is ωB97M-V's, plus what CCSD(T) changes in the reaction without them, in which each proton is for this counted as H₃O⁺ less H₂O. There is none if a species has another form among the waters.", "free_energies": "All methods share the terms for nuclear motion: a rigid rotor with B3LYP-D4's unscaled harmonic vibrations, from differences of its forces, with Grimme's free-rotor entropy for modes under about 100 cm⁻¹. Small imaginary wavenumbers, which waters' nearly free turns often give, count as real. The terms include the spin's multiplicity and the symmetry number, which for a complex and its clusters is that of its donors on the nearest ideal polyhedron, halved if it's chiral and its ligand isn't. A linear complex has the whole molecule's, if that is larger. Other forms, conformers and orbital degeneracy aren't counted. Solutes are at 1 mol/L, and water is the pure liquid.", "stand_ins": "So it searched again, with a closed-shell element standing in for the centre, for the forms and outer waters of [CoCl₄(H₂O)₂]⁻, and for the forms and outer waters of [CoCl₅(H₂O)]²⁻. DFT relaxed both results with the real element, and the second was taken if it was clearly lower or a new form.", "energies": "Final energies are single points by PySCF, in the def2-TZVPD basis with density fitting, in SMD's continuum of water at 25 °C, with SMD18's radii for Br and I and at least 2 Å for each metal. Elements past Kr have def2's scalar-relativistic core potentials, and there is no other relativity, no spin–orbit coupling and no counterpoise correction. The second continuum is C-PCM, with 1.2 times the van der Waals radii (1.32 Å for H, and at least 2.4 Å for metals) and no surface tensions. The values in a vacuum are on the same structures. There most ions with two or more negative charges don't bind their last electrons, which only the basis holds in. CCSD(T) is a composite estimate of its basis limit in a vacuum, with ωB97M-V's solvation energy added: Hartree–Fock in quadruple zeta, MP2's correlation extrapolated from triple and quadruple zeta (both by PySCF), and Psi4's DLPNO-CCSD(T) less its local MP2 in triple zeta, with its normal cut-offs, but for a tight one on pairs and looser ones on triples. The bases are jun-cc-pV(n+d)Z for H, B to F and Al to Cl, cc-pwCVnZ for the d block, and aug-cc-pwCVnZ less its highest diffuse shell for the heavier p block, with core potentials from Cu on. The d block's outer cores and the heavier p block's d shells are correlated, and other cores are frozen. On 14 small reactions of ours, the local approximation was 0.014 eV (0.6% of their mean size) from canonical CCSD(T) on average, and at most 0.04 eV (3%), and bound every complex a little too weakly. ", "water": "With outer waters, a water molecule's chemical potential is the step from (H₂O)₁₂ to (H₂O)₁₃, by the means of about 16 searches of each. Without them, it's that of one molecule in the continuum, at 55.34 mol/L.", "properties": "Charges, spins and Wiberg's bond orders are of ωB97M-V's orbitals in SMD, in intrinsic atomic orbitals that are built on the free atoms' Hartree–Fock orbitals. The frontier levels are that calculation's too, where the lowest empty one is often a diffuse state, and the dipole is about the centre of mass.", "tests": "Of 464 species that were searched again with twice the starts, 13 came out over 14 kJ/mol lower with outer waters, which is 2.5 powers of ten in a constant, and 13 as much higher. The largest fall was 25 kJ/mol. Of 925 searches of outer waters on ions that had several, 1 ended over 25 kJ/mol above their middle one, or the lower of two. Such a stray is left out, but wouldn't be noticed in a complex with a ligand, which nearly always has only one. In 189 reactions with no outer waters, ωB97M-V/def2-QZVPPD was 2.9 kJ/mol from the main method on average (4.2% of their free energies' mean size). In 189 reactions with no outer waters, ωB97M-V by Psi4 was 0.9 kJ/mol from the main method on average (1.3% of their free energies' mean size).", "runs": "The runs below include those on rival forms, whose warnings needn't apply to the forms that are used."}, "doubts": ["Some of these results are doubtful; see the notes after them."], "results": [{"model": "with 12 outer waters", "equation": "[CoCl₄(H₂O)₂]⁻ + Cl⁻ ⇌ [CoCl₅(H₂O)]²⁻ + H₂O", "known_error": "Against 553 binding constants that were measured, or follow from measured constants, ωB97M-V's values with 12 outer waters were 2.5 powers of ten off on average (50% of their mean size), with a mean error of +1.8. The other methods' average misses were: PBE0-D3(BJ) 3.3, r²SCAN-D4 2.9, CCSD(T) 2.5 (on 131). Between like-charged cases that differ only in the ion or the ligand, the 2741 changes were off by 67% of their measured mean size, and 92% of the 1754 of a power of ten or more had the right sign. Within one oxidation state, the 2708 changes were off by 67% of their measured mean size, and 92% of the 1736 of a power of ten or more had the right sign. The check of ωB97M-V, whose marks were 2 powers of ten, 50% and 85%, was missed. For the 270 with a ligand that we class, like this one, as binding by one donor, the mean error was +0.3, with a standard deviation of 1.9. For the 12 with this case's charges, the mean error was −0.8, with a standard deviation of 2.0. For the 2 with this ion, the mean error was +4.0. For the 39 with this ligand, the mean error was −1.0, with a standard deviation of 2.0.", "scatter": "Independent searches of one solute's outer waters scatter by about 6 kJ/mol, which here is a standard deviation of about 1.5 in the value.", "log₁₀ K of binding": {"ωB97M-V": -5.7, "PBE0-D3(BJ)": -6.3, "r²SCAN-D4": -6.0, "CCSD(T)": -5.0}, "agreement": "The 4 methods agree in sign, and span 1.3, or 23% of ωB97M-V's value. They share the structures and the model of the water, whose errors aren't in that spread."}, {"model": "with no outer waters", "equation": "[CoCl₄(H₂O)₂]⁻ + Cl⁻ ⇌ [CoCl₅(H₂O)]²⁻ + H₂O", "known_error": "Against 553 binding constants that were measured, or follow from measured constants, ωB97M-V's values with no outer waters were 9.3 powers of ten off on average (185% of their mean size), with a mean error of +9.3. The other methods' average misses were: PBE0-D3(BJ) 10.0, r²SCAN-D4 10.1, LC-ωPBE-D3(BJ) 10.4, CCSD(T) 9.1 (on 188). Between like-charged cases that differ only in the ion or the ligand, the 2741 changes were off by 121% of their measured mean size, and 93% of the 1754 of a power of ten or more had the right sign. Within one oxidation state, the 2708 changes were off by 120% of their measured mean size, and 93% of the 1736 of a power of ten or more had the right sign. The check of ωB97M-V, whose marks were 2 powers of ten, 50% and 85%, was missed. For the 270 with a ligand that we class, like this one, as binding by one donor, the mean error was +6.9, with a standard deviation of 5.1. For the 12 with this case's charges, the mean error was +3.5, with a standard deviation of 5.4. For the 2 with this ion, the mean error was +27.5. For the 39 with this ligand, the mean error was +8.3, with a standard deviation of 4.2.", "log₁₀ K of binding": {"ωB97M-V": -1.3, "PBE0-D3(BJ)": -0.8, "r²SCAN-D4": -1.0, "LC-ωPBE-D3(BJ)": -1.4, "CCSD(T)": -0.6}, "agreement": "The 5 methods agree in sign, and span 0.8, or 62% of ωB97M-V's value. They share the structures and the model of the water, whose errors aren't in that spread.", "in_another_continuum": {"ωB97M-V in C-PCM": -1.4}}], "free_energy's_parts_kJ_per_mol": {"ωB97M-V energy in a vacuum": 246.9, "ωB97M-V SMD solvation": -234.2, "B3LYP-D4 nuclear motion, with spin and symmetry": -5.2, "total with no outer waters": 7.5, "ωB97M-V change to the model with outer waters": 25.2, "total with 12 outer waters": 32.7}, "species": [{"species": "[CoCl₄(H₂O)₂]⁻", "spin": "singlet", "spins_tried": ["singlet", "quintet"], "coordination_number": 6, "shape": "octahedral", "opposite_each_other": ["Cl and Cl", "Cl and H₂O", "Cl and H₂O"], "bonds_to_the_centre": [{"donor": "Cl", "B3LYP-D4_lengths_Å": [2.249, 2.249, 2.289, 2.292], "ωB97M-V_bond_orders": [0.55, 0.55, 0.45, 0.44]}, {"donor": "H₂O", "B3LYP-D4_lengths_Å": [1.999, 2.002], "ωB97M-V_bond_orders": [0.25, 0.25]}], "ωB97M-V_charges_e": {"Co": 1.21, "Cl, on average": -0.62, "H₂O, on average": 0.14}, "most_positive_proton": {"on": "O", "ωB97M-V_charge_e": 0.433, "B3LYP-D4_bond_length_Å": 0.973}, "ωB97M-V_levels_eV": {"highest filled": -9.349, "lowest empty": -0.664}, "ωB97M-V_dipole_D": 8.43, "ωB97M-V_SMD_solvation_energy_kJ_per_mol": -253.9, "CCSD_T1_diagnostic": 0.0349, "B3LYP-D4_zero_point_energy_kJ_per_mol": 147.2, "symmetry_number": 2, "searched": {"relaxations by the learned potential": 1476, "constitutions ranked by DFT": 32, "forms that DFT began to relax": 27}, "other_forms": [{"form": "[CoCl₄]⁻", "spin": "quintet", "shape": "tetrahedral", "donors": {"Cl": 4}, "free_energy_above_it_with_no_outer_waters_kJ_per_mol": {"ωB97M-V": -25.6, "PBE0-D3(BJ)": -79.3, "r²SCAN-D4": -49.6, "LC-ωPBE-D3(BJ)": -43.7}}, {"form": "[CoCl₄(H₂O)]⁻", "spin": "quintet", "shape": "trigonal bipyramidal", "donors": {"Cl": 4, "H₂O": 1}, "free_energy_above_it_with_no_outer_waters_kJ_per_mol": {"ωB97M-V": 4.7, "PBE0-D3(BJ)": -42.7, "r²SCAN-D4": -14.5, "LC-ωPBE-D3(BJ)": -4.9}}], "forms_compared_with_outer_waters": {"about": "Each is from its own search, and as DFT left it. Their free energies are by ωB97M-V and the learned potential's vibrations, and are unsure by about 10 kJ/mol. ", "forms": [{"form": "[CoCl₄(H₂O)₂]⁻", "spin": "singlet", "shape": "octahedral", "donors": {"Cl": 4, "H₂O": 2}, "free_energy_kJ_per_mol": 0}, {"form": "[CoCl₄]⁻", "spin": "quintet", "shape": "tetrahedral", "donors": {"Cl": 4}, "free_energy_kJ_per_mol": 33}]}, "its_clusters_with_outer_waters": [{"hydrogen_bonds_given_to_the_outer_waters": 4, "hydrogen_bonds_taken_from_them": 7, "ωB97M-V_charge_on_them_e": -0.02, "B3LYP-D4_bonds_to_the_centre_Å": {"Cl": [2.278, 2.279, 2.287, 2.315], "H₂O": [1.964, 1.967]}, "ωB97M-V_chemical_potential_less_that_with_no_outer_waters_kJ_per_mol": -16.0}]}, {"species": "Cl⁻", "spin": "singlet", "ωB97M-V_most_negative_donor's_charge_e": -1.0, "ωB97M-V_levels_eV": {"highest filled": -8.9, "lowest empty": 2.17}, "ωB97M-V_dipole_D": 0.0, "ωB97M-V_SMD_solvation_energy_kJ_per_mol": -269.7, "CCSD_T1_diagnostic": 0.0066, "B3LYP-D4_zero_point_energy_kJ_per_mol": 0.0, "symmetry_number": 1, "its_clusters_with_outer_waters": [{"hydrogen_bonds_given_to_the_outer_waters": 0, "hydrogen_bonds_taken_from_them": 4, "ωB97M-V_charge_on_them_e": -0.25, "ωB97M-V_chemical_potential_less_that_with_no_outer_waters_kJ_per_mol": -32.2}, {"hydrogen_bonds_given_to_the_outer_waters": 0, "hydrogen_bonds_taken_from_them": 4, "ωB97M-V_charge_on_them_e": -0.27, "ωB97M-V_chemical_potential_less_that_with_no_outer_waters_kJ_per_mol": -30.5}, {"hydrogen_bonds_given_to_the_outer_waters": 0, "hydrogen_bonds_taken_from_them": 4, "ωB97M-V_charge_on_them_e": -0.26, "ωB97M-V_chemical_potential_less_that_with_no_outer_waters_kJ_per_mol": -31.9}]}, {"species": "[CoCl₅(H₂O)]²⁻", "spin": "singlet", "spins_tried": ["singlet", "quintet"], "coordination_number": 6, "shape": "octahedral", "opposite_each_other": ["Cl and Cl", "Cl and Cl", "Cl and H₂O"], "bonds_to_the_centre": [{"donor": "Cl", "B3LYP-D4_lengths_Å": [2.261, 2.303, 2.305, 2.324, 2.325], "ωB97M-V_bond_orders": [0.53, 0.45, 0.45, 0.42, 0.42]}, {"donor": "H₂O", "B3LYP-D4_lengths_Å": [2.018], "ωB97M-V_bond_orders": [0.25]}], "ωB97M-V_charges_e": {"Co": 1.17, "Cl, on average": -0.66, "H₂O": 0.11}, "most_positive_proton": {"on": "O", "ωB97M-V_charge_e": 0.416, "B3LYP-D4_bond_length_Å": 0.976}, "ωB97M-V_levels_eV": {"highest filled": -8.762, "lowest empty": -0.394}, "ωB97M-V_dipole_D": 6.83, "ωB97M-V_SMD_solvation_energy_kJ_per_mol": -726.9, "CCSD_T1_diagnostic": 0.0346, "B3LYP-D4_zero_point_energy_kJ_per_mol": 82.2, "symmetry_number": 4, "searched": {"relaxations by the learned potential": 1584, "constitutions ranked by DFT": 25, "forms that DFT began to relax": 31}, "other_forms": [{"form": "[CoCl₅]²⁻", "spin": "quintet", "shape": "trigonal bipyramidal", "donors": {"Cl": 5}, "free_energy_above_it_with_no_outer_waters_kJ_per_mol": {"ωB97M-V": -11.5, "PBE0-D3(BJ)": -57.6, "r²SCAN-D4": -25.8, "LC-ωPBE-D3(BJ)": -20.3}}, {"form": "[CoCl₅(H₂O)]²⁻", "spin": "quintet", "shape": "octahedral", "donors": {"Cl": 5, "H₂O": 1}, "free_energy_above_it_with_no_outer_waters_kJ_per_mol": {"ωB97M-V": 12.2, "PBE0-D3(BJ)": -28.2, "r²SCAN-D4": 0.8, "LC-ωPBE-D3(BJ)": 13.7}}], "B3LYP-D4_harmonic_wavenumbers_cm⁻¹": "99 132 134 160 163 165 183 188 210 212 222 246 298 299 306 374 672 707 1592 3659 3725", "B3LYP-D4_atoms_Å": "Co 0.000 0.000 0.000; Cl 0.379 1.779 1.416; Cl 0.464 1.370 -1.820; Cl -0.232 -1.407 1.808; Cl -0.146 -1.832 -1.423; Cl -2.221 0.413 -0.101; O 1.983 -0.372 0.031; H 2.060 -1.228 -0.433; H 2.343 0.280 -0.600", "forms_compared_with_outer_waters": {"about": "Each is from its own search, and as DFT left it. Their free energies are by ωB97M-V and the learned potential's vibrations, and are unsure by about 10 kJ/mol. ", "forms": [{"form": "[CoCl₅(H₂O)]²⁻", "spin": "singlet", "shape": "octahedral", "donors": {"Cl": 5, "H₂O": 1}, "free_energy_kJ_per_mol": 0}, {"form": "[CoCl₅]²⁻", "spin": "quintet", "shape": "trigonal bipyramidal", "donors": {"Cl": 5}, "free_energy_kJ_per_mol": 17}]}, "its_clusters_with_outer_waters": [{"hydrogen_bonds_given_to_the_outer_waters": 2, "hydrogen_bonds_taken_from_them": 8, "ωB97M-V_charge_on_them_e": -0.28, "B3LYP-D4_bonds_to_the_centre_Å": {"Cl": [2.284, 2.295, 2.298, 2.32, 2.342], "H₂O": [1.956]}, "ωB97M-V_chemical_potential_less_that_with_no_outer_waters_kJ_per_mol": -31.4}], "the_first_cluster's_B3LYP-D4_atoms_Å": "Co 0.000 0.000 0.000; Cl 1.350 1.220 1.403; Cl -0.334 1.867 -1.292; Cl 0.476 -1.871 1.288; Cl -1.318 -1.259 -1.471; Cl -1.824 0.484 1.286; O 1.548 -0.390 -1.131; H 1.855 -1.328 -1.131; H 1.381 -0.197 -2.093; O 4.560 -0.811 -2.027; H 3.958 -1.585 -1.933; H 5.454 -1.180 -2.081; O 2.729 2.890 -1.838; H 3.274 2.388 -1.187; H 1.814 2.584 -1.668; O 0.709 -2.716 -3.748; H -0.016 -2.558 -3.116; H 1.006 -1.797 -3.952; O 1.489 -4.622 -0.014; H 1.343 -3.855 0.574; H 0.598 -4.726 -0.427; O -3.931 -1.797 0.701; H -3.280 -1.070 0.831; H -3.932 -1.931 -0.260; O 4.153 1.223 -0.111; H 3.325 1.034 0.380; H 4.276 0.460 -0.718; O -2.120 -3.746 1.566; H -2.847 -3.139 1.297; H -1.339 -3.154 1.593; O -1.151 -4.513 -0.945; H -1.114 -3.584 -1.246; H -1.569 -4.420 -0.057; O 3.724 1.219 -3.836; H 4.090 0.509 -3.265; H 3.398 1.894 -3.194; O 2.655 -2.829 -1.778; H 2.026 -2.894 -2.536; H 2.366 -3.543 -1.161; O 1.341 -0.083 -3.815; H 2.139 0.467 -4.008; H 0.534 0.389 -4.104; O -1.366 0.541 -4.238; H -1.661 -0.176 -4.819; H -1.433 0.166 -3.336"}], "notes_on_the_results": {"doubts": ["[CoCl₄(H₂O)₂]⁻: Its closed shell is unstable: letting the spins polarise lowers PBE0's energy by 0.01 eV in a small basis, but the energies are the closed shell's.", "[CoCl₄(H₂O)₂]⁻: CCSD's T1 diagnostic is large, at 0.035, so CCSD(T) is less sure than usual.", "[CoCl₄(H₂O)₂]⁻: It has an imaginary wavenumber of 107i cm⁻¹, which was counted as real, so it may not be a minimum.", "[CoCl₄(H₂O)₂]⁻: In a cluster with outer waters: Its closed shell is unstable: letting the spins polarise lowers PBE0's energy by 0.01 eV in a small basis, but the energies are the closed shell's.", "[CoCl₅(H₂O)]²⁻: Its closed shell is unstable: letting the spins polarise lowers PBE0's energy by 0.04 eV in a small basis, but the energies are the closed shell's.", "[CoCl₅(H₂O)]²⁻: CCSD's T1 diagnostic is large, at 0.035, so CCSD(T) is less sure than usual.", "[CoCl₅(H₂O)]²⁻: In a cluster with outer waters: Its closed shell is unstable: letting the spins polarise lowers PBE0's energy by 0.02 eV in a small basis, but the energies are the closed shell's."]}, "run_times": ["a search by a learned potential (OrbMol-v2, with a cheap continuum), with single points by B3LYP-D4 in C-PCM water in PySCF, 7 runs (3 to 14 atoms): 18 to 187 s each on 8 vCPUs (AMD EPYC).", "relaxation of the likeliest forms by B3LYP-D4 in C-PCM water, in PySCF, 16 runs (5 to 14 atoms): 57 to 1,134 s each on 8 vCPUs (AMD EPYC, Intel Xeon).", "a search by a learned potential (OrbMol-v2, with a cheap continuum), with single points and forces by B3LYP-D4 in C-PCM water in PySCF, 4 runs (9 to 14 atoms): 127 to 337 s each on 8 vCPUs (AMD EPYC, Intel Xeon).", "a search by a learned potential (OrbMol-v2, with a cheap continuum and a closed-shell stand-in for the centre), with single points by B3LYP-D4 in C-PCM water in PySCF, 4 runs (6 to 11 atoms): 49 to 83 s each on 8 vCPUs (AMD EPYC, Intel Xeon).", "relaxation of the likeliest forms by B3LYP-D4 in C-PCM water, in PySCF, 2 runs (3 to 5 atoms): 17 to 135 s each on 4 vCPUs (AMD EPYC).", "a search by a learned potential (OrbMol-v2, with a cheap continuum and a closed-shell stand-in for the centre), with single points and forces by B3LYP-D4 in C-PCM water in PySCF, 4 runs (9 to 11 atoms): 152 to 389 s each on 8 vCPUs (AMD EPYC, Intel Xeon).", "vibrations by B3LYP-D4 in C-PCM water, in PySCF, 3 runs (3 to 6 atoms): 5 to 261 s each on 4 vCPUs (AMD EPYC, Intel Xeon).", "def2-TZVPD single points in PySCF, in four functionals in SMD water, and in ωB97M-V also in C-PCM and a vacuum, 16 runs (1 to 11 atoms): 9 to 1,548 s each on 4 vCPUs (AMD EPYC, Intel Xeon).", "vibrations by B3LYP-D4 in C-PCM water, in PySCF, 4 runs (8 to 11 atoms): 140 to 237 s each on 16 vCPUs (AMD EPYC, Intel Xeon).", "a search of outer waters by a learned potential (OrbMol-v2, with a cheap continuum), 7 runs (37 to 47 atoms): 419 to 795 s each on 32 vCPUs (AMD EPYC).", "relaxation with outer waters by B3LYP-D4 in C-PCM water, in PySCF, 11 runs (37 to 47 atoms): 310 to 4,763 s each on 16 vCPUs (AMD EPYC, Intel Xeon).", "a search of outer waters by a learned potential (OrbMol-v2, with a cheap continuum), with a closed-shell stand-in for the centre, 4 runs (41 to 47 atoms): 393 to 1,262 s each on 32 vCPUs (AMD EPYC, Intel Xeon).", "def2-TZVPD single points in PySCF, in three functionals in SMD water, 4 runs (41 to 47 atoms): 1,126 to 1,798 s each on 16 vCPUs (AMD EPYC, Intel Xeon).", "vibrations with outer waters by B3LYP-D4 in C-PCM water, in PySCF, 7 runs (37 to 47 atoms): 642 to 2,227 s each on 32 vCPUs (AMD EPYC, Intel Xeon).", "single point by B3LYP-D4 in C-PCM water, in PySCF (1 atoms): 11 s on 4 vCPUs (AMD EPYC).", "def2-TZVPD single points in PySCF, in three functionals in SMD water, 3 runs (37 atoms): 535 to 639 s each on 8 vCPUs (AMD EPYC, Intel Xeon)."]}